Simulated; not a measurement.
{"formula": "AuIn5Se8", "space_group": "F-43m", "property": "relaxed structure and formation energy", "method": {"name": "r²SCAN+rVV10", "program": "dft"}, "notes": ["A learned potential took the relaxation's first steps, and DFT finished it. No distortion of lower symmetry was looked for, except any that an order of spins or orbitals brings, so the crystal may be unstable against one.", "The values with spin–orbit coupling rest on a further run, with no atom moved. All the others leave it out.", "The hull is built from a list of measured and predicted phases of these elements, in the same method. Most of those were relaxed by a learned potential and then loosely by DFT, which in a few left the potential's cell as it was.", "In our tests the cohesive energies of 22 transition metals missed by 0.4 eV per atom on average, and a compound carries its elements' errors in proportion.", "A label such as In1 counts that element's sites, in the structure's order.", "The formation energy is relative to fcc Au, fcc In and trigonal Se."], "caution": "Some of these results are doubtful; see the notes after them.", "structure": {"cell": {"a": 11.337}, "sites": [["Au", "4a", 0, 0, 0], ["In", "4c", 0.25, 0.25, 0.25], ["In", "16e", 0.6309, 0.6309, 0.6309], ["Se", "16e", 0.3841, 0.3841, 0.3841], ["Se", "16e", 0.8693, 0.8693, 0.8693]], "relaxed_in": "r²SCAN+rVV10", "before_relaxation": {"source": "a calculated one from the Alexandria database", "space_group": "F-43m", "cell": {"a": 11.517}, "sites": [["Au", "4a", 0, 0, 0], ["In", "4c", 0.25, 0.25, 0.25], ["In", "16e", 0.6311, 0.6311, 0.6311], ["Se", "16e", 0.3847, 0.3847, 0.3847], ["Se", "16e", 0.8691, 0.8691, 0.8691]]}}, "values": {"formation_energy_eV_per_atom": -0.588, "energy_above_hull_meV_per_atom": 20, "cohesive_energy_eV_per_atom": 3.35, "band_gap_eV": 0.0, "states_at_fermi_level_per_eV_per_atom": null, "unenhanced_sommerfeld_coefficient_mJ_per_K2_per_mol_of_atoms": null, "density_g_per_cm3": 6.39, "volume_Å3_per_atom": 26.02, "magnetic_order": "none", "formation_energy_with_spin_orbit_eV_per_atom": -0.585, "band_gap_with_spin_orbit_eV": 0.0, "states_at_fermi_level_with_spin_orbit_per_eV_per_atom": null, "dimensions_of_bonding": 3, "is_polar": false, "nearest_neighbours_Å": {"Au–Se": 2.57, "In–Se": 2.63}, "neighbours": {"Au": "4 Se at 2.57 Å [AuSe₄ tetrahedron]", "In1": "4 Se at 2.63 Å [InSe₄ tetrahedron]", "In2": "6 Se (3 at 2.70 and 3 at 2.81 Å) [InSe₆ octahedron, angles 83 to 93°]", "Se1": "4 In (1 at 2.63 and 3 at 2.81 Å)", "Se2": "1 Au at 2.57 Å and 3 In at 2.70 Å"}, "shortest_distances_of_other_pairs_Å": {"In–In": 3.82}, "lowest_mixture_of_other_formulas": [{"formula": "In2Se3", "space_group": "I4_1/amd", "share_of_atoms": 0.893, "formation_energy_eV_per_atom": -0.674, "structure_is_by_analogy": true}, {"formula": "AuSe", "space_group": "C2/m", "share_of_atoms": 0.071, "formation_energy_eV_per_atom": -0.088, "structure_is_from": "the Materials Project"}, {"formula": "Au", "share_of_atoms": 0.036}], "energy_above_that_mixture_meV_per_atom": 20}, "notes_on_the_results": {"notes": ["Through its 4 Se, Au shares corners with 12 In. Through its 4 Se, In1 shares corners with 12 In (In–Se–In 120°). Through its 6 Se, In2 shares edges with 6 In, and corners with 3 Au and 3 In (In–Se–In 120°).", "Another structure of this formula, one built by analogy with a form of AgIn₅Se₈, in space group C2, lies 5 meV per atom above the crystal, which counts as a tie, and its volume is about 8% larger.", "No lower state came from starting with parallel spins.", "It has no gap, as the valence and conduction bands overlap, by at least 0.19 eV.", "With spin–orbit coupling it has no gap, as the valence and conduction bands overlap by at least 0.16 eV. Without it there is none, as they overlap by at least 0.19 eV. The two overlaps come from different k-points, so a change in them needn't all be the coupling's.", "Its bands, in r²SCAN+rVV10, touch or overlap only slightly, and that functional can close a real gap.", "No value is given for the states at the Fermi level or the Sommerfeld coefficient, since the states vary too steeply with energy there for an average to describe them."], "on_the_method": {"known_error": "On compounds with a large volume per atom in our tests, it missed measured formation enthalpies by 0.06 eV per atom and volumes by 1.7% on average. Its competing phases and elements may have used any of our builds. Put on one zero, their energies agreed within 0.13 meV per atom in nine of ten, but about one magnetic run in fifty ended in another state."}}, "run_times": {"relaxation_and_ground_state": ["The learned potential PET-MAD, first guess at the structure, which DFT may not use (14 atoms): 18 s on 4 vCPUs (AMD EPYC).", "r²SCAN+rVV10 single point, 5 runs (14 atoms): from 12 s (3×3×3 k-mesh, spin-polarised) to 25 s (6×6×6 k-mesh) on 4 vCPUs, summing to 92 s.", "r²SCAN+rVV10 relaxation (14 atoms, 5×5×5 k-mesh, 5 steps): 10 s on 16 vCPUs (AMD EPYC).", "r²SCAN+rVV10 single point with band energies, 2 runs (14 atoms, 5×5×5 k-mesh): 9 s (bands at 29 k-points) and 21 s (bands at 97 k-points) on 16 vCPUs (Intel Xeon).", "r²SCAN+rVV10 single point with band energies (14 atoms, 5×5×5 k-mesh, bands at 9 k-points): 23 s on 4 vCPUs (Intel Xeon).", "r²SCAN+rVV10 single point with density of states (14 atoms, 4×4×4 k-mesh, 8×8×8 k-mesh for the density of states): 10 s on 16 vCPUs (AMD EPYC).", "r²SCAN+rVV10+SOC single point with density of states (14 atoms, 4×4×4 k-mesh, 8×8×8 k-mesh for the density of states): 32 s on 16 vCPUs (AMD EPYC).", "r²SCAN+rVV10+SOC single point with band energies (14 atoms, 4×4×4 k-mesh, bands at 8 k-points): 22 s on 16 vCPUs (AMD EPYC).", "Together these used 37 vCPU-minutes."]}}